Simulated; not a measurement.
{"series": "dissociative adsorption, as the site's atoms change (reaction: SiH₄(g) → SiH₃* + H*; crystal: Si; face: (001)-2×1 with rebonded SB steps; cover of the other sites: H; site: two neighbouring rebonded atoms at a step's foot)", "what_changes": "the site's atoms", "about": "These values are gathered from the members' own records, and the series may have further members that aren't given here. A pair of members is compared in the methods that have both. The methods disagree on it if two put it in opposite orders, each by more than any stated margin, and it's otherwise too close to tell if one is within that margin. Signs are counted likewise. A percentage is null where the mean size is within the margin. Agreement between methods doesn't show that they're right.", "quantities": [{"quantity": "the barrier from the lowest earlier minimum on the surface to the saddle, in eV", "methods_and_checks": ["Plane-wave PAW DFT on slabs in the DFT code, with no zero-point terms. A learned potential proposed the structures, r²SCAN+rVV10 converged them, and any other method is a single point on those. This sort of step missed our check against measurements. Against 3 measured activation energies of hydrides' and HCl's sticking on Si(001) and Ge(001), with zero-point terms added and the lowest of our mechanisms for each, r²SCAN+rVV10 was off by 0.33 eV on average (98% of their mean size), and too low in each. On the same structures the error was 0.26 eV (77%) in HSE06-D3(BJ), 0.21 eV (62%) in rev-vdW-DF2, 0.19 eV (57%) in RPBE. An apparent activation energy of sticking is only a rough measure of the saddle's energy from the gas. RPBE has no dispersion term, so can put a state that dispersion binds, as it does a large adsorbed molecule, far too high. The methods' agreement is therefore also counted without it."], "members": [{"member": "at two neighbouring rebonded atoms at a step's foot (bare Ge and bare Ge)", "r²SCAN+rVV10": 0.11, "HSE06-D3(BJ)": 0.15, "rev-vdW-DF2": 0.16, "RPBE": 0.07}, {"member": "at two neighbouring rebonded atoms at a step's foot (bare Si and bare Ge)", "r²SCAN+rVV10": 0.1, "HSE06-D3(BJ)": 0.15, "rev-vdW-DF2": 0.13, "RPBE": 0.1}, {"member": "at two neighbouring rebonded atoms at a step's foot (bare Si and bare Si)", "r²SCAN+rVV10": 0.12, "HSE06-D3(BJ)": 0.08, "rev-vdW-DF2": -0.06, "RPBE": -0.02}], "agreement": {"margin": 0.03, "all methods but RPBE": {"on_each_member's_sign": {"agree": 2, "disagree": 1}, "on_each_pair's_order": {"agree": 0, "disagree": 0, "too_close_to_tell": 3}}, "all methods": {"on_each_member's_sign": {"agree": 2, "disagree": 1}, "on_each_pair's_order": {"agree": 0, "disagree": 0, "too_close_to_tell": 3}}, "HSE06-D3(BJ) against r²SCAN+rVV10": {"on_each_member's_sign": {"agree": 3, "disagree": 0}, "on_each_pair's_order": {"agree": 0, "disagree": 0, "too_close_to_tell": 3}, "mean_difference": 0.0167, "mean_absolute_difference_as_percent_of_the_mean_size": 39.4, "mean_absolute_difference_in_changes_between_members_as_percent_of_their_mean_size": null}, "rev-vdW-DF2 against r²SCAN+rVV10": {"on_each_member's_sign": {"agree": 2, "disagree": 1}, "on_each_pair's_order": {"agree": 0, "disagree": 0, "too_close_to_tell": 3}, "mean_difference": -0.0333, "mean_absolute_difference_as_percent_of_the_mean_size": 78.8, "mean_absolute_difference_in_changes_between_members_as_percent_of_their_mean_size": null}, "RPBE against r²SCAN+rVV10": {"on_each_member's_sign": {"agree": 2, "disagree": 0, "too_close_to_tell": 1}, "on_each_pair's_order": {"agree": 0, "disagree": 0, "too_close_to_tell": 3}, "mean_difference": -0.06, "mean_absolute_difference_as_percent_of_the_mean_size": 54.5, "mean_absolute_difference_in_changes_between_members_as_percent_of_their_mean_size": null}}}, {"quantity": "the largest rise on the whole way from the reactants to the products, any desorption included, in eV", "methods_and_checks": ["Plane-wave PAW DFT on slabs in the DFT code, with no zero-point terms. A learned potential proposed the structures, r²SCAN+rVV10 converged them, and any other method is a single point on those. This sort of step missed our check against measurements. Against 3 measured activation energies of hydrides' and HCl's sticking on Si(001) and Ge(001), with zero-point terms added and the lowest of our mechanisms for each, r²SCAN+rVV10 was off by 0.33 eV on average (98% of their mean size), and too low in each. On the same structures the error was 0.26 eV (77%) in HSE06-D3(BJ), 0.21 eV (62%) in rev-vdW-DF2, 0.19 eV (57%) in RPBE. An apparent activation energy of sticking is only a rough measure of the saddle's energy from the gas. RPBE has no dispersion term, so can put a state that dispersion binds, as it does a large adsorbed molecule, far too high. The methods' agreement is therefore also counted without it."], "members": [{"member": "at two neighbouring rebonded atoms at a step's foot (bare Ge and bare Ge)", "r²SCAN+rVV10": 0.11, "HSE06-D3(BJ)": 0.15, "rev-vdW-DF2": 0.16, "RPBE": 0.07}, {"member": "at two neighbouring rebonded atoms at a step's foot (bare Si and bare Ge)", "r²SCAN+rVV10": 0.1, "HSE06-D3(BJ)": 0.15, "rev-vdW-DF2": 0.13, "RPBE": 0.1}, {"member": "at two neighbouring rebonded atoms at a step's foot (bare Si and bare Si)", "r²SCAN+rVV10": 0.12, "HSE06-D3(BJ)": 0.08, "rev-vdW-DF2": 0.0, "RPBE": 0.11}], "agreement": {"margin": 0.03, "all methods but RPBE": {"on_each_member's_sign": {"agree": 2, "disagree": 0, "too_close_to_tell": 1}, "on_each_pair's_order": {"agree": 0, "disagree": 0, "too_close_to_tell": 3}}, "all methods": {"on_each_member's_sign": {"agree": 2, "disagree": 0, "too_close_to_tell": 1}, "on_each_pair's_order": {"agree": 0, "disagree": 1, "too_close_to_tell": 2}}, "HSE06-D3(BJ) against r²SCAN+rVV10": {"on_each_member's_sign": {"agree": 3, "disagree": 0}, "on_each_pair's_order": {"agree": 0, "disagree": 0, "too_close_to_tell": 3}, "mean_difference": 0.0167, "mean_absolute_difference_as_percent_of_the_mean_size": 39.4, "mean_absolute_difference_in_changes_between_members_as_percent_of_their_mean_size": null}, "rev-vdW-DF2 against r²SCAN+rVV10": {"on_each_member's_sign": {"agree": 2, "disagree": 0, "too_close_to_tell": 1}, "on_each_pair's_order": {"agree": 0, "disagree": 0, "too_close_to_tell": 3}, "mean_difference": -0.0133, "mean_absolute_difference_as_percent_of_the_mean_size": 60.6, "mean_absolute_difference_in_changes_between_members_as_percent_of_their_mean_size": null}, "RPBE against r²SCAN+rVV10": {"on_each_member's_sign": {"agree": 3, "disagree": 0}, "on_each_pair's_order": {"agree": 0, "disagree": 0, "too_close_to_tell": 3}, "mean_difference": -0.0167, "mean_absolute_difference_as_percent_of_the_mean_size": 15.2, "mean_absolute_difference_in_changes_between_members_as_percent_of_their_mean_size": null}}}, {"quantity": "the saddle's energy from the gas, in eV", "methods_and_checks": ["Plane-wave PAW DFT on slabs in the DFT code, with no zero-point terms. A learned potential proposed the structures, r²SCAN+rVV10 converged them, and any other method is a single point on those. This sort of step missed our check against measurements. Against 3 measured activation energies of hydrides' and HCl's sticking on Si(001) and Ge(001), with zero-point terms added and the lowest of our mechanisms for each, r²SCAN+rVV10 was off by 0.33 eV on average (98% of their mean size), and too low in each. On the same structures the error was 0.26 eV (77%) in HSE06-D3(BJ), 0.21 eV (62%) in rev-vdW-DF2, 0.19 eV (57%) in RPBE. An apparent activation energy of sticking is only a rough measure of the saddle's energy from the gas. RPBE has no dispersion term, so can put a state that dispersion binds, as it does a large adsorbed molecule, far too high. The methods' agreement is therefore also counted without it."], "members": [{"member": "at two neighbouring rebonded atoms at a step's foot (bare Ge and bare Ge)", "r²SCAN+rVV10": -0.16, "HSE06-D3(BJ)": -0.26, "rev-vdW-DF2": -0.29, "RPBE": 0.09}, {"member": "at two neighbouring rebonded atoms at a step's foot (bare Si and bare Ge)", "r²SCAN+rVV10": -0.22, "HSE06-D3(BJ)": -0.3, "rev-vdW-DF2": -0.38, "RPBE": 0.02}, {"member": "at two neighbouring rebonded atoms at a step's foot (bare Si and bare Si)", "r²SCAN+rVV10": -0.09, "HSE06-D3(BJ)": -0.23, "rev-vdW-DF2": -0.29, "RPBE": 0.09}], "agreement": {"margin": 0.03, "all methods but RPBE": {"on_each_member's_sign": {"agree": 3, "disagree": 0}, "on_each_pair's_order": {"agree": 2, "disagree": 0, "too_close_to_tell": 1}}, "all methods": {"on_each_member's_sign": {"agree": 0, "disagree": 2, "too_close_to_tell": 1}, "on_each_pair's_order": {"agree": 2, "disagree": 0, "too_close_to_tell": 1}}, "HSE06-D3(BJ) against r²SCAN+rVV10": {"on_each_member's_sign": {"agree": 3, "disagree": 0}, "on_each_pair's_order": {"agree": 2, "disagree": 0, "too_close_to_tell": 1}, "mean_difference": -0.107, "mean_absolute_difference_as_percent_of_the_mean_size": 68.1, "mean_absolute_difference_in_changes_between_members_as_percent_of_their_mean_size": 46.2}, "rev-vdW-DF2 against r²SCAN+rVV10": {"on_each_member's_sign": {"agree": 3, "disagree": 0}, "on_each_pair's_order": {"agree": 2, "disagree": 0, "too_close_to_tell": 1}, "mean_difference": -0.163, "mean_absolute_difference_as_percent_of_the_mean_size": 104.3, "mean_absolute_difference_in_changes_between_members_as_percent_of_their_mean_size": 53.8}, "RPBE against r²SCAN+rVV10": {"on_each_member's_sign": {"agree": 0, "disagree": 2, "too_close_to_tell": 1}, "on_each_pair's_order": {"agree": 2, "disagree": 0, "too_close_to_tell": 1}, "mean_difference": 0.223, "mean_absolute_difference_as_percent_of_the_mean_size": 142.6, "mean_absolute_difference_in_changes_between_members_as_percent_of_their_mean_size": 53.8}}}, {"quantity": "the adsorption energy, in eV", "methods_and_checks": ["Plane-wave PAW DFT on slabs in the DFT code, with no zero-point terms. A learned potential proposed the structures, r²SCAN+rVV10 converged them, and any other method is a single point on those. This sort of step missed our check against measurements. Against 3 measured activation energies of hydrides' and HCl's sticking on Si(001) and Ge(001), with zero-point terms added and the lowest of our mechanisms for each, r²SCAN+rVV10 was off by 0.33 eV on average (98% of their mean size), and too low in each. On the same structures the error was 0.26 eV (77%) in HSE06-D3(BJ), 0.21 eV (62%) in rev-vdW-DF2, 0.19 eV (57%) in RPBE. An apparent activation energy of sticking is only a rough measure of the saddle's energy from the gas. RPBE has no dispersion term, so can put a state that dispersion binds, as it does a large adsorbed molecule, far too high. The methods' agreement is therefore also counted without it."], "members": [{"member": "at two neighbouring rebonded atoms at a step's foot (bare Ge and bare Ge)", "r²SCAN+rVV10": -0.27, "HSE06-D3(BJ)": -0.41, "rev-vdW-DF2": -0.45, "RPBE": 0.02}, {"member": "at two neighbouring rebonded atoms at a step's foot (bare Si and bare Ge)", "r²SCAN+rVV10": -0.32, "HSE06-D3(BJ)": -0.45, "rev-vdW-DF2": -0.51, "RPBE": -0.07}, {"member": "at two neighbouring rebonded atoms at a step's foot (bare Si and bare Si)", "r²SCAN+rVV10": -0.21, "HSE06-D3(BJ)": -0.31, "rev-vdW-DF2": -0.23, "RPBE": 0.11}], "agreement": {"margin": 0.03, "all methods but RPBE": {"on_each_member's_sign": {"agree": 3, "disagree": 0}, "on_each_pair's_order": {"agree": 3, "disagree": 0}}, "all methods": {"on_each_member's_sign": {"agree": 1, "disagree": 1, "too_close_to_tell": 1}, "on_each_pair's_order": {"agree": 3, "disagree": 0}}, "HSE06-D3(BJ) against r²SCAN+rVV10": {"on_each_member's_sign": {"agree": 3, "disagree": 0}, "on_each_pair's_order": {"agree": 3, "disagree": 0}, "mean_difference": -0.123, "mean_absolute_difference_as_percent_of_the_mean_size": 46.2, "mean_absolute_difference_in_changes_between_members_as_percent_of_their_mean_size": 36.4}, "rev-vdW-DF2 against r²SCAN+rVV10": {"on_each_member's_sign": {"agree": 3, "disagree": 0}, "on_each_pair's_order": {"agree": 3, "disagree": 0}, "mean_difference": -0.13, "mean_absolute_difference_as_percent_of_the_mean_size": 48.8, "mean_absolute_difference_in_changes_between_members_as_percent_of_their_mean_size": 154.5}, "RPBE against r²SCAN+rVV10": {"on_each_member's_sign": {"agree": 1, "disagree": 1, "too_close_to_tell": 1}, "on_each_pair's_order": {"agree": 3, "disagree": 0}, "mean_difference": 0.287, "mean_absolute_difference_as_percent_of_the_mean_size": 107.5, "mean_absolute_difference_in_changes_between_members_as_percent_of_their_mean_size": 63.6}}}, {"quantity": "the reaction energy, in eV", "methods_and_checks": ["Plane-wave PAW DFT on slabs in the DFT code, with no zero-point terms. A learned potential proposed the structures, r²SCAN+rVV10 converged them, and any other method is a single point on those. This sort of step missed our check against measurements. Against 3 measured activation energies of hydrides' and HCl's sticking on Si(001) and Ge(001), with zero-point terms added and the lowest of our mechanisms for each, r²SCAN+rVV10 was off by 0.33 eV on average (98% of their mean size), and too low in each. On the same structures the error was 0.26 eV (77%) in HSE06-D3(BJ), 0.21 eV (62%) in rev-vdW-DF2, 0.19 eV (57%) in RPBE. An apparent activation energy of sticking is only a rough measure of the saddle's energy from the gas. RPBE has no dispersion term, so can put a state that dispersion binds, as it does a large adsorbed molecule, far too high. The methods' agreement is therefore also counted without it."], "members": [{"member": "at two neighbouring rebonded atoms at a step's foot (bare Ge and bare Ge)", "r²SCAN+rVV10": -1.97, "HSE06-D3(BJ)": -2.12, "rev-vdW-DF2": -1.83, "RPBE": -1.47}, {"member": "at two neighbouring rebonded atoms at a step's foot (bare Si and bare Ge)", "r²SCAN+rVV10": -2.29, "HSE06-D3(BJ)": -2.42, "rev-vdW-DF2": -2.2, "RPBE": -1.84}, {"member": "at two neighbouring rebonded atoms at a step's foot (bare Si and bare Si)", "r²SCAN+rVV10": -2.49, "HSE06-D3(BJ)": -2.62, "rev-vdW-DF2": -2.47, "RPBE": -2.1}], "agreement": {"margin": 0.03, "all methods but RPBE": {"on_each_member's_sign": {"agree": 3, "disagree": 0}, "on_each_pair's_order": {"agree": 3, "disagree": 0}}, "all methods": {"on_each_member's_sign": {"agree": 3, "disagree": 0}, "on_each_pair's_order": {"agree": 3, "disagree": 0}}, "HSE06-D3(BJ) against r²SCAN+rVV10": {"on_each_member's_sign": {"agree": 3, "disagree": 0}, "on_each_pair's_order": {"agree": 3, "disagree": 0}, "mean_difference": -0.137, "mean_absolute_difference_as_percent_of_the_mean_size": 6.1, "mean_absolute_difference_in_changes_between_members_as_percent_of_their_mean_size": 3.8}, "rev-vdW-DF2 against r²SCAN+rVV10": {"on_each_member's_sign": {"agree": 3, "disagree": 0}, "on_each_pair's_order": {"agree": 3, "disagree": 0}, "mean_difference": 0.0833, "mean_absolute_difference_as_percent_of_the_mean_size": 3.7, "mean_absolute_difference_in_changes_between_members_as_percent_of_their_mean_size": 23.1}, "RPBE against r²SCAN+rVV10": {"on_each_member's_sign": {"agree": 3, "disagree": 0}, "on_each_pair's_order": {"agree": 3, "disagree": 0}, "mean_difference": 0.447, "mean_absolute_difference_as_percent_of_the_mean_size": 19.9, "mean_absolute_difference_in_changes_between_members_as_percent_of_their_mean_size": 21.2}}}]}